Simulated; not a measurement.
{"formula": "Mg3ZnO4", "space_group": "Cmmm", "property": "point defect", "of": {"defect": "O vacancy", "site": ["O", "4h", 0.2452, 0, 0.5]}, "method": {"name": "HSE06 supercell at one k-point, with the atoms held where r²SCAN left them after a search in PBEsol, and corrected for its size", "program": "VASP 6.6.1, with our DFT code for the band gap and the permittivities, and pydefect 0.10.1 for the correction", "known_error": "Seven anion vacancies' levels were 0.5 eV from measured ones on average."}, "notes": ["The remaining notes are on the crystal's structure and ground state.", "The gap in r²SCAN is typically 20 to 30% too narrow, by our tests."], "caution": "Some of these results are doubtful; see the notes after them.", "structure": {"cell": {"a": 5.965, "b": 8.44, "c": 2.987}, "sites": [["Mg", "2a", 0, 0, 0], ["Mg", "4f", 0.25, 0.25, 0.5], ["Zn", "2b", 0.5, 0, 0], ["O", "4h", 0.2452, 0, 0.5], ["O", "4i", 0, 0.2473, 0]], "relaxed_in": "r²SCAN", "starting_structure": "a calculated one from the Alexandria database"}, "values": {"host_band_gap_eV": 5.29, "stable_charges": [2, 1, 0], "further_charges_may_be_stable": true, "transition_levels": [{"charges": "+2/+1", "above_valence_band_eV": 2.65, "below_conduction_band_eV": 2.64}, {"charges": "+1/0", "above_valence_band_eV": 3.11, "below_conduction_band_eV": 2.18}]}, "ground_state": {"method": "r²SCAN", "program": "our DFT code", "energy_above_hull_meV_per_atom": 24, "magnetic_order": "none"}, "notes_on_the_results": {"notes": ["Charges from +2 to 0 were calculated, in a supercell of 96 atoms whose images lie 10.3 Å apart. There, at one mean-value k-point, away from Γ, VASP relaxed seven defect structures with PBEsol, and then, with r²SCAN, the best at each charge that the defect held. A relaxation stops, often at its first step in the second functional, once it is predicted to gain under 4 meV more in the first or 8 meV in the second, and that gain is counted. One that runs out of steps may have up to 50 meV left. The size correction (after Kumagai and Oba) uses a static permittivity of 12.0 to 12.8 by axis. Of two sites it is on the one that is lowest at a charge of +2, by 0.44 eV in PBEsol. Its other charges were started only there, and on another site its levels may differ.", "VASP then ran HSE06 on three of the defect's structures and on the perfect cell, with the atoms held. Those are the states that were stable in r²SCAN or might become so, and the hybrid hasn't tested any other charge. The valence-band top is the perfect cell's highest level, moved by r²SCAN's step from its k-point to the true top, and the gap of 5.3 eV is HSE06's by our DFT code.", "As the Fermi level rises through the gap, the defect's charge goes from +2 to +1, then 0. (+2/+1) lies 2.65 eV above the valence-band top and 2.64 eV below the conduction-band bottom. (+1/0) lies 3.11 eV above the valence-band top and 2.18 eV below the conduction-band bottom. No negative state was found to be stable in the gap.", "Counting from the valence-band top, the study from r²SCAN's energies, in the same gap, has (+2/+1) at 2.70 eV; (+1/0) at 3.17 eV.", "At a charge of +2, its 4 nearest Mg (at first 2.10 Å away) move about 0.2 Å outwards, and its 2 nearest Zn (at first 2.13 Å away) move about 0.15 Å outwards. At a charge of +1, with one unpaired electron, its 4 nearest Mg (at first 2.10 Å away) move about 0.1 Å outwards, and its 2 nearest Zn (at first 2.13 Å away) move by under 0.05 Å on average. At a charge of 0, its 4 nearest Mg (at first 2.10 Å away) move about 0.1 Å outwards, and its 2 nearest Zn (at first 2.13 Å away) move about 0.25 Å inwards.", "No run was made at a negative charge, since the search stops where PBEsol shows no level of the defect's own for more electrons, so such a state isn't ruled out.", "HSE06 often makes so wide a gap too narrow, by a few tenths of an eV or, in the widest, by over 2 eV, so levels may lie further from one edge or both than is given, and one just inside the true gap may be missed.", "Another form of this crystal is 1 meV per atom lower, so this one may be unstable to a distortion that this supercell can't hold."]}, "run_times": {"this_property": ["Our DFT code, r²SCAN single point (8 atoms, 120 k-points): 3 s on 4 vCPUs (AMD EPYC).", "Our DFT code, HSE06 single point with band energies (8 atoms, 105 k-points, bands at 4 k-points): 17 s on 16 vCPUs (Intel Xeon).", "Our DFT code, r²SCAN single point with band energies (8 atoms, 250 k-points, bands at 4 k-points): 4 s on 4 vCPUs (AMD EPYC).", "Our DFT code, r²SCAN DFPT Γ-point phonons, permittivity and Born charges with their ground state (8 atoms, 120 k-points, further k-points of its own for the field's response): 10 s on 16 vCPUs (AMD EPYC).", "pydefect, finite-size charge corrections, 9 runs: 2 to 3 s each on 4 vCPUs (AMD EPYC), summing to 21 s.", "Its runs, timed or not, include those on the perfect crystal, and the semilocal search for the defect's structures."]}}